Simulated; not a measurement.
{"material": "amorphous SiO₂/largely crystalline HfO₂ with an oxide layer of 75% B and 25% La", "family": "dipole layers between amorphous silica and largely crystalline hafnia", "design": {"dopant": "B", "codopant": "La", "share": 25}, "added_cations_1e14_per_cm2": {"B": 5.44, "La": 1.81}, "method": "Learned potentials made this structure. NEP89 quenched the two films, and PET-MAD relaxed them, and then, with every mass set to 25 u, melted the middle of the stack at 5000 K, held it at 3200 K for 4.5 ps, cooled it to 1400 K in 9 ps and then to 100 K, and relaxed it. r²SCAN at 500 eV (PAW, Γ point, dipole correction) then relaxed it for up to 12 steps, towards 0.12 eV/Å. Atoms tagged 0 stayed where the potentials put them, and those tagged 2 moved as one body. The undoped stacks' and crystalline oxides' values were calculated beforehand in the DFT code, with the same PAW files. A threshold shift is the vacuum step of a blank, which is the same stack with a layer of HfO₂, less this stack's.", "check_against_measurements": "This method missed its check: for six elements, differences between mean shifts were 0.32 V off, where 0.25 was allowed and predicting no change gives 0.44. That supports a large change's direction, and not its size. The other quantities are unchecked.", "limits": "There is no silicon channel, gate metal or fixed charge, and the layer was put at the interface by hand. The potentials have no explicit long-range electrostatics. PET-MAD's energies favour large dipoles more than r²SCAN's do, so it probably exaggerates differences between layers. The slab's free faces can set its gap. The melt's height is fixed by an assumed volume for each oxide, which the added thickness mostly repeats.", "note": "This is one small glass. Its step scatters from glass to glass by 0.6 to 1.2 V, depending on the layer, so only the mean of many is a prediction. A state's shares are as the DFT code divides it among the atoms, and another division would give other shares.", "zero_of_the_shifts": "The blank only adds HfO₂ to HfO₂, which should shift nothing, yet its vacuum step lies 0.26 ± 0.05 V from that of the stack with no layer, for an unknown cause. So the zero of these shifts is unsure by about that much, and those from the blank were mostly more negative than the measured ones.", "threshold_shift_of_all_cells_V": {"mean": -0.348, "standard_error": 0.078, "cells": 126, "mean_from_the_stack_with_no_layer": -0.085}, "r2SCAN": {"vacuum_step_hafnia_less_silica_eV": -1.347, "slab_gap_eV": 3.213, "highest_filled_state_shares": {"O": 0.94, "Si": 0.0, "Hf": 0.02, "B": 0.04, "La": 0.0}, "lowest_empty_state_shares": {"O": 0.38, "Si": 0.0, "Hf": 0.62, "B": 0.0, "La": 0.0}, "threshold_shift_V": -0.246, "largest_force_left_eV_per_angstrom": 0.087, "dopants": {"B": {"effective_coordination_number": 2.94, "oxygen_bond_angstrom": 1.374, "share_of_its_oxygens_on_Si": 0.06, "share_of_its_oxygens_on_Hf": 0.81}, "La": {"effective_coordination_number": 4.63, "oxygen_bond_angstrom": 2.396, "share_of_its_oxygens_on_Si": 0.09, "share_of_its_oxygens_on_Hf": 0.91}}, "Si_O_Si_bridges": 47, "oxygens_on_one_Si": 2, "O_O_bonds": 0}, "structure_from_the_learned_potentials": {"cell_angstrom": [10.5, 10.5, 29.0], "elements": "O O O Si O O Si O O Si Si Si O O Si Si O Si O Si O Si Si Si O O Si O Si O O O Si Si O O Si O O Si O O Si O O O O O O O O O O Si O Si Si O O Si O O O O O O O O Si O O O O O O O Hf Hf Hf Hf Hf Hf O Hf O Hf O O O O Hf O Hf O O O Hf O O Hf O O O O O O Hf Hf O O O O Hf Hf O O O O O O O O O O Hf O O O O O Hf Hf Hf Hf O Hf O Hf O O O O O Hf O O O B B B O O O B O B O O B O O La La O", "tags": "10010000100000111011110111110010001010000100001011110011000110000111010121122221211111121222112222112211111121212121211121222121221122221212122111111111111111111111", "positions_angstrom": [[1.367, 10.386, 12.73], [1.394, 6.51, 7.536], [8.62, 4.161, 5.279], [0.482, 6.458, 11.061], [8.257, 10.079, 8.819], [5.277, 7.773, 5.751], [3.845, 8.242, 6.319], [9.301, 0.424, 6.717], [4.986, 8.383, 10.237], [4.896, 7.31, 9.029], [1.675, 0.043, 8.905], [8.517, 4.153, 8.407], [9.757, 8.275, 7.45], [2.667, 0.768, 7.868], [8.38, 9.902, 10.51], [7.042, 2.23, 11.154], [5.705, 2.346, 12.075], [6.628, 7.547, 6.605], [4.301, 5.94, 9.691], [2.697, 0.249, 11.907], [4.052, 2.24, 10.025], [7.276, 7.539, 12.342], [4.367, 3.67, 6.322], [4.508, 8.283, 11.797], [9.842, 9.873, 11.278], [9.868, 5.457, 11.7], [8.388, 4.927, 11.314], [0.734, 7.74, 12.022], [2.022, 5.938, 6.154], [6.277, 7.185, 8.172], [7.767, 8.497, 11.101], [3.202, 4.806, 6.187], [3.911, 0.792, 6.857], [8.727, 9.536, 7.368], [6.551, 2.572, 9.631], [3.847, 7.892, 7.923], [0.242, 9.196, 12.51], [3.892, 2.138, 5.899], [4.679, 3.568, 7.911], [0.535, 7.675, 8.257], [0.061, 2.708, 6.448], [8.105, 3.358, 11.713], [7.195, 4.681, 5.949], [7.486, 8.92, 6.537], [1.434, 8.998, 8.501], [0.747, 5.16, 5.437], [10.051, 10.49, 16.301], [3.81, 9.864, 6.076], [10.473, 7.073, 9.65], [7.666, 0.736, 11.139], [5.79, 8.034, 12.715], [3.141, 1.742, 12.353], [7.202, 4.192, 7.487], [10.064, 4.243, 6.099], [7.294, 5.975, 11.879], [3.407, 5.662, 11.042], [5.148, 2.332, 8.84], [7.341, 6.294, 5.888], [0.371, 0.977, 8.703], [4.195, 2.696, 11.578], [2.291, 0.106, 10.365], [2.702, 7.331, 5.564], [9.688, 4.899, 7.55], [8.979, 2.593, 8.524], [5.714, 4.137, 5.471], [1.816, 5.588, 10.771], [3.884, 4.274, 11.724], [8.257, 4.979, 9.723], [9.943, 1.676, 7.572], [3.591, 6.964, 11.986], [5.21, 1.019, 7.853], [3.842, 9.67, 12.243], [9.962, 0.9, 23.721], [3.608, 1.74, 16.608], [9.965, 1.825, 19.905], [1.213, 3.293, 21.705], [2.966, 4.71, 22.186], [1.213, 2.048, 23.293], [8.219, 7.292, 23.296], [10.007, 5.836, 18.131], [6.465, 4.711, 22.186], [8.475, 3.031, 19.524], [4.657, 9.954, 18.169], [4.983, 7.146, 19.873], [1.226, 9.354, 17.993], [2.925, 0.293, 18.235], [0.983, 4.309, 17.887], [8.224, 8.542, 21.713], [6.957, 7.932, 15.925], [1.215, 5.821, 21.906], [9.966, 9.956, 22.199], [1.216, 8.542, 21.713], [1.364, 3.096, 19.513], [5.314, 7.305, 17.909], [9.969, 8.589, 23.675], [2.964, 8.591, 23.669], [8.214, 2.045, 23.291], [2.963, 3.343, 23.661], [1.349, 5.434, 14.401], [1.65, 4.136, 15.845], [9.964, 3.341, 23.666], [4.714, 0.572, 21.902], [10.049, 9.639, 20.062], [8.233, 9.663, 18.246], [3.05, 7.151, 19.704], [10.326, 7.102, 19.635], [1.488, 8.299, 19.704], [0.74, 8.831, 15.899], [4.716, 5.825, 21.898], [7.538, 9.739, 14.407], [6.462, 3.342, 23.657], [1.712, 2.084, 15.118], [2.962, 9.959, 22.195], [6.32, 9.2, 17.547], [2.969, 6.148, 23.714], [5.833, 5.241, 19.725], [8.216, 0.569, 21.907], [9.918, 4.47, 19.993], [3.267, 1.998, 19.364], [6.575, 2.511, 19.715], [2.964, 0.902, 23.717], [3.684, 3.836, 15.557], [1.212, 0.57, 21.908], [4.712, 3.298, 21.702], [6.464, 9.96, 22.194], [8.101, 6.674, 18.408], [6.466, 6.148, 23.713], [2.694, 9.908, 20.096], [8.22, 3.293, 21.705], [8.217, 5.822, 21.902], [10.041, 0.381, 18.309], [4.763, 3.339, 19.542], [4.713, 2.048, 23.287], [4.717, 7.295, 23.292], [9.965, 6.146, 23.718], [9.966, 4.708, 22.19], [8.866, 2.046, 17.625], [1.216, 7.293, 23.297], [5.002, 3.516, 17.5], [6.467, 8.59, 23.666], [10.388, 7.218, 16.763], [4.715, 8.547, 21.71], [6.462, 0.902, 23.715], [8.506, 8.248, 19.635], [1.191, 1.555, 18.128], [7.987, 7.536, 13.798], [7.713, 1.542, 14.771], [1.973, 6.438, 15.169], [7.163, 0.377, 15.165], [7.483, 8.416, 14.76], [6.387, 0.182, 16.248], [2.951, 4.364, 20.103], [6.483, 8.601, 19.854], [2.524, 1.239, 15.782], [10.22, 9.218, 14.035], [9.162, 3.184, 16.895], [9.967, 3.347, 15.835], [8.564, 4.292, 17.577], [4.146, 3.049, 16.518], [2.43, 5.978, 16.37], [2.001, 7.752, 14.825], [9.885, 1.249, 14.432], [6.439, 5.648, 17.072], [2.357, 10.417, 16.03]]}, "structure_after_r2SCAN": {"cell_angstrom": [10.5, 10.5, 29.0], "elements": "O O O Si O O Si O O Si Si Si O O Si Si O Si O Si O Si Si Si O O Si O Si O O O Si Si O O Si O O Si O O Si O O O O O O O O O O Si O Si Si O O Si O O O O O O O O Si O O O O O O O Hf Hf Hf Hf Hf Hf O Hf O Hf O O O O Hf O Hf O O O Hf O O Hf O O O O O O Hf Hf O O O O Hf Hf O O O O O O O O O O Hf O O O O O Hf Hf Hf Hf O Hf O Hf O O O O O Hf O O O B B B O O O B O B O O B O O La La O", "tags": "10010000100000111011110111110010001010000100001011110011000110000111010121122221211111121222112222112211111121212121211121222121221122221212122111111111111111111111", "positions_angstrom": [[1.388, 10.398, 12.679], [1.394, 6.51, 7.536], [8.62, 4.161, 5.279], [0.476, 6.486, 11.061], [8.257, 10.079, 8.819], [5.277, 7.773, 5.751], [3.845, 8.242, 6.319], [9.301, 0.424, 6.717], [4.983, 8.402, 10.219], [4.896, 7.31, 9.029], [1.675, 0.043, 8.905], [8.517, 4.153, 8.407], [9.757, 8.275, 7.45], [2.667, 0.768, 7.868], [8.384, 9.941, 10.483], [7.034, 2.254, 11.15], [5.701, 2.395, 12.058], [6.628, 7.547, 6.605], [4.312, 5.946, 9.701], [2.724, 0.264, 11.89], [4.051, 2.266, 10.021], [7.298, 7.594, 12.324], [4.367, 3.67, 6.322], [4.508, 8.302, 11.777], [9.882, 9.944, 11.145], [9.898, 5.43, 11.672], [8.405, 4.945, 11.309], [0.661, 7.796, 11.994], [2.022, 5.938, 6.154], [6.277, 7.185, 8.172], [7.781, 8.538, 11.076], [3.202, 4.806, 6.187], [3.911, 0.792, 6.857], [8.727, 9.536, 7.368], [6.555, 2.576, 9.621], [3.847, 7.892, 7.923], [0.213, 9.285, 12.425], [3.892, 2.138, 5.899], [4.679, 3.568, 7.911], [0.535, 7.675, 8.257], [0.061, 2.708, 6.448], [8.119, 3.371, 11.706], [7.195, 4.681, 5.949], [7.486, 8.92, 6.537], [1.434, 8.998, 8.501], [0.747, 5.16, 5.437], [9.812, 10.855, 16.034], [3.81, 9.864, 6.076], [10.46, 7.066, 9.637], [7.673, 0.764, 11.146], [5.787, 8.009, 12.681], [3.151, 1.758, 12.34], [7.202, 4.192, 7.487], [10.064, 4.243, 6.099], [7.358, 6.017, 11.915], [3.398, 5.69, 11.043], [5.148, 2.332, 8.84], [7.341, 6.294, 5.888], [0.371, 0.977, 8.703], [4.188, 2.729, 11.572], [2.332, 0.108, 10.345], [2.702, 7.331, 5.564], [9.688, 4.899, 7.55], [8.979, 2.593, 8.524], [5.714, 4.137, 5.471], [1.815, 5.632, 10.754], [3.863, 4.302, 11.727], [8.232, 4.982, 9.72], [9.943, 1.676, 7.572], [3.568, 7.004, 11.973], [5.21, 1.019, 7.853], [3.888, 9.706, 12.226], [9.657, 1.338, 23.445], [3.298, 2.14, 16.354], [9.659, 2.25, 19.628], [0.907, 3.731, 21.43], [2.66, 5.148, 21.911], [0.907, 2.486, 23.017], [7.913, 7.73, 23.02], [9.689, 6.234, 17.903], [6.159, 5.149, 21.91], [8.178, 3.461, 19.243], [4.427, 10.467, 17.966], [4.664, 7.585, 19.592], [0.96, 9.773, 17.747], [2.652, 0.711, 17.994], [0.631, 4.667, 17.61], [7.919, 8.98, 21.438], [6.731, 8.28, 15.736], [0.909, 6.259, 21.63], [9.66, 10.394, 21.923], [0.911, 8.98, 21.437], [1.069, 3.498, 19.24], [4.98, 7.765, 17.628], [9.663, 9.027, 23.4], [2.659, 9.029, 23.393], [7.908, 2.483, 23.015], [2.657, 3.781, 23.386], [1.102, 5.786, 14.151], [1.326, 4.458, 15.568], [9.658, 3.779, 23.391], [4.408, 1.01, 21.627], [9.744, 10.068, 19.787], [7.938, 10.06, 17.955], [2.736, 7.572, 19.438], [10.023, 7.524, 19.388], [1.177, 8.716, 19.447], [0.544, 9.191, 15.698], [4.41, 6.263, 21.622], [7.415, 10.006, 14.186], [6.156, 3.78, 23.381], [1.409, 2.404, 14.837], [2.657, 10.397, 21.92], [6.02, 9.614, 17.282], [2.664, 6.586, 23.439], [5.479, 5.688, 19.415], [7.911, 1.007, 21.631], [9.587, 4.905, 19.73], [2.965, 2.43, 19.11], [6.27, 2.99, 19.438], [2.658, 1.34, 23.442], [3.368, 4.186, 15.224], [0.906, 1.008, 21.632], [4.406, 3.736, 21.427], [6.158, 10.398, 21.919], [7.797, 7.061, 18.182], [6.16, 6.586, 23.438], [2.402, 10.324, 19.836], [7.914, 3.731, 21.429], [7.911, 6.26, 21.627], [9.748, 0.793, 18.025], [4.448, 3.788, 19.252], [4.407, 2.486, 23.011], [4.412, 7.733, 23.017], [9.659, 6.584, 23.443], [9.66, 5.146, 21.915], [8.558, 2.439, 17.345], [0.91, 7.731, 23.022], [4.672, 3.943, 17.199], [6.161, 9.028, 23.391], [10.153, 7.604, 16.564], [4.41, 8.985, 21.435], [6.156, 1.34, 23.44], [8.207, 8.666, 19.37], [0.905, 1.952, 17.857], [7.975, 7.748, 13.777], [7.444, 1.83, 14.442], [1.742, 6.761, 14.966], [6.907, 0.661, 14.851], [7.362, 8.701, 14.609], [6.04, 0.491, 15.866], [2.635, 4.795, 19.822], [6.193, 9.0, 19.584], [2.246, 1.597, 15.52], [10.027, 9.458, 13.863], [8.858, 3.563, 16.599], [9.656, 3.675, 15.525], [8.272, 4.688, 17.263], [3.833, 3.444, 16.218], [2.151, 6.256, 16.162], [1.816, 8.083, 14.653], [9.611, 1.522, 14.126], [6.114, 6.065, 16.806], [2.123, 10.774, 15.777]]}, "run_times": ["melt and quench of 2 cells with the learned potential PET-MAD, 64 runs (164 atoms): 2,804 to 8,060 s each on 4 vCPUs (AMD EPYC, Intel Xeon).", "r²SCAN relaxation, 128 runs (164 atoms): 140 to 1,223 s each on 16 vCPUs (AMD EPYC, Intel Xeon).", "HSE06 single point, 4 runs (164 atoms): 433 to 554 s each on 16 vCPUs (AMD EPYC)."]}